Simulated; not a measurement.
{"formula": "CaPt2Ge2", "space_group": "C2/m", "property": "relaxed structure and formation energy", "method": {"name": "r²SCAN", "program": "our DFT code", "known_error": "On alloys and other crystals with few anions or none in our tests, it missed measured formation enthalpies by 0.05 eV per atom and volumes by 1.5% on average. Its competing phases and elements may have used any of our builds. Put on one zero, their energies agreed within 0.13 meV per atom in nine of ten, but about one magnetic run in fifty ended in another state."}, "notes": ["A learned potential took the relaxation's first steps, and DFT finished it. No distortion of lower symmetry was looked for, except any that an order of spins or orbitals brings, so the crystal may be unstable against one.", "The values with spin–orbit coupling rest on a further run, with no atom moved. All the others leave it out. In our tests on six compounds, our DFT code and VASP differed by 0.01 eV per atom on average in the coupling's effect on the formation energy.", "The hull is built from a list of measured and predicted phases of these elements, in the same method. Most of those were relaxed by a learned potential and then loosely by DFT, which in a few left the potential's cell as it was.", "In our tests the cohesive energies of 22 transition metals missed by 0.4 eV per atom on average, and a compound carries its elements' errors in proportion.", "The states at the Fermi level are averaged over about 0.1 eV.", "The formation energy is relative to fcc Ca, fcc Pt and diamond Ge."], "caution": "Some of these results are doubtful; see the notes after them.", "structure": {"cell": {"a": 5.681, "b": 6.94, "c": 5.451, "beta": 117.34}, "sites": [["Ca", "2a", 0, 0, 0], ["Pt", "4h", 0, 0.2141, 0.5], ["Ge", "4i", 0.3957, 0, 0.7249]], "relaxed_in": "r²SCAN", "before_relaxation": {"source": "a calculated one from the Alexandria database", "space_group": "C2/m", "cell": {"a": 5.754, "b": 7.037, "c": 5.466, "beta": 117.64}, "sites": [["Ca", "2a", 0, 0, 0], ["Pt", "4h", 0, 0.2126, 0.5], ["Ge", "4i", 0.3979, 0, 0.724]]}}, "values": {"formation_energy_eV_per_atom": -0.824, "energy_above_hull_meV_per_atom": 23, "cohesive_energy_eV_per_atom": 5.06, "band_gap_eV": 0.0, "states_at_fermi_level_per_eV_per_atom": 0.3, "unenhanced_sommerfeld_coefficient_mJ_per_K2_per_mol_of_atoms": 0.7, "density_g_per_cm3": 10.01, "volume_Å3_per_atom": 19.09, "magnetic_order": "none", "formation_energy_with_spin_orbit_eV_per_atom": -0.801, "band_gap_with_spin_orbit_eV": 0.0, "states_at_fermi_level_with_spin_orbit_per_eV_per_atom": 0.3, "dimensions_of_bonding": 3, "is_polar": false, "nearest_neighbours_Å": {"Pt–Ge": 2.5, "Ca–Ge": 3.05}, "neighbours": {"Ca": "10 Ge at 3.05 to 3.72 Å and 8 Pt (4 at 3.10 and 4 at 3.51 Å)", "Pt": "4 Ge (2 at 2.50 and 2 at 2.54 Å), 3 Pt (2 at 2.88 and 1 at 2.97 Å) and 4 Ca (2 at 3.10 and 2 at 3.51 Å)", "Ge": "4 Pt (2 at 2.50 and 2 at 2.54 Å), 1 Ge at 2.67 Å and 5 Ca at 3.05 to 3.72 Å [1 more Ge at 3.18 Å]"}, "lowest_mixture_of_other_formulas": [{"formula": "Ca4Pt7Ge6", "space_group": "Im-3m", "share_of_atoms": 0.773, "formation_energy_eV_per_atom": -0.893, "structure_is_by_analogy": true}, {"formula": "Pt2Ge3", "space_group": "Pnma", "share_of_atoms": 0.136, "formation_energy_eV_per_atom": -0.408, "structure_is_from": "the Materials Project"}, {"formula": "Ca2Pt3Ge5", "space_group": "Ibam", "share_of_atoms": 0.091, "formation_energy_eV_per_atom": -0.736, "structure_is_from": "OQMD"}], "energy_above_that_mixture_meV_per_atom": -12}, "notes_on_the_results": {"notes": ["The crystal lies 23 meV per atom above another structure of this formula, one from OQMD in space group P2_1/c. That structure has a formation energy of −0.848 eV per atom and 18.9 Å³ per atom, and is listed with 20 atoms in its primitive cell. On its own mesh of k-points, that structure's gap is zero in r²SCAN.", "Another structure of this formula, one from the Materials Project in space group P4/nmm, lies 8 meV per atom below the crystal.", "No lower state came from starting with parallel spins."]}, "run_times": {"relaxation_and_ground_state": ["The learned potential PET-MAD, first guess at the structure, which DFT may not use (5 atoms): 10 s on 4 vCPUs (AMD EPYC).", "Our DFT code, r²SCAN single point, 5 runs (5 atoms): from 9 s (360 k-points, spin-polarised, light settings) to 34 s (1,089 k-points) on 4 vCPUs, summing to 92 s.", "Our DFT code, r²SCAN relaxation (5 atoms, 384 k-points, 6 steps): 5 s on 16 vCPUs (AMD EPYC).", "Our DFT code, r²SCAN single point with band energies (5 atoms, 504 k-points, bands at 622 k-points): 5 s on 16 vCPUs (AMD EPYC).", "Our DFT code, r²SCAN single point with density of states (5 atoms, 180 k-points, 1,440-point k-mesh for the density of states): 8 s on 4 vCPUs (AMD EPYC).", "Our DFT code, r²SCAN+SOC single point with density of states (5 atoms, 180 k-points, 1,440-point k-mesh for the density of states): 19 s on 16 vCPUs (Intel Xeon).", "Together these used 15 vCPU-minutes."]}}